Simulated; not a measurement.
{"formula": "KNaOsCl6", "space_group": "P312", "property": "band gap", "method": {"name": "HSE06, without phonons or spin–orbit coupling", "program": "dft", "known_error": "In our one test on a magnet of a 4d or 5d metal HSE06's gap was about 2 eV wider than the measured one, and in 44 magnetic insulators of 3d metals it missed by 0.7 eV on average."}, "notes": ["Whether the gap is direct is judged in the zone of the magnetic cell, which is twice as large as the crystal's primitive cell and folds its bands.", "Spin–orbit coupling, which is left out, may change this gap.", "The remaining notes are on the crystal's structure and ground state.", "The magnetic orders were compared without spin–orbit coupling, which is strong on Os, and can change which is lowest.", "r²SCAN+rVV10 can choose the wrong magnetic order, or give one to a crystal that really has none."], "caution": "The crystal's structure or ground state is in some doubt; see the notes after the results.", "values": {"band_gap_eV": 1.63, "gap_type": "indirect, but nearly direct", "least_direct_gap_eV": 1.64, "band_gap_with_spin_orbit_eV": null}, "structure": {"cell": {"a": 6.722, "c": 6.386}, "sites": [["K", "1a", 0, 0, 0], ["Na", "1d", "1/3", "2/3", 0.5], ["Os", "1f", "2/3", "1/3", 0.5], ["Cl", "6l", 0.3881, 0.0455, 0.7132]], "relaxed_in": "r²SCAN+rVV10", "starting_structure": "a calculated one from the Alexandria database"}, "ground_state": {"method": "r²SCAN+rVV10", "program": "dft", "energy_above_hull_meV_per_atom": 59, "band_gap_eV": 0.46, "band_gap_with_spin_orbit_eV": 0.5, "magnetic_order": "antiferromagnetic"}, "notes_on_the_results": {"notes": ["HSE06 with spin–orbit coupling isn't set up here for magnets. The change that the coupling makes in r²SCAN+rVV10 would leave a gap of 1.67 eV, but what it does to this partly filled shell there needn't hold in HSE06.", "The remaining notes are on the crystal's structure and ground state.", "In its magnetic order, a distortion strains the crystal by up to 0.8% and shifts atoms by up to 0.06 Å, which is averaged out in the structure that is given.", "By the formula's charges, its Os has four 5d electrons, and in an octahedron spin–orbit coupling usually leaves such an ion with no moment (J = 0). So the real crystal may well have no moments on Os, and no order of them. In our tests K₂OsBr₆ and Ba₂YIrO₆ kept their moments even with the coupling, though both are really non-magnetic (Warzanowski et al., doi:10.1103/PhysRevB.108.125120, 2023; and Hammerath et al., arXiv:1707.06027, 2017)."]}, "run_times": {"this_property": ["HSE06 single point with band energies (18 atoms, 18 k-points, bands at 4 k-points, spin-polarised): 74 s on 16 vCPUs (Intel Xeon)."]}}